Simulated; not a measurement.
{"material": "amorphous Si₁O₁.₄₅N₀.₃₆ on Si", "family": "amorphous insulators on silicon, germanium and other cubic channels", "design": {"channel": "Si", "host": "Si", "guest": null, "share": 0.3, "nitrogen": 0.2}, "what": "one periodic stack of amorphous Si₁O₁.₄₅N₀.₃₆ and Si(001), with two interfaces", "formula": "N20O80Si135", "method": "A stack is periodic, with two abrupt interfaces on Si(001), and has no native oxide, interlayer, hydrogen or fixed charge. The insulator has just enough extra anions to take the electrons of the faces' cut bonds. The insulator was melted and quenched between the faces by the learned potential PET-MAD, with every mass set to 25 u, under restraints that keep the channel whole, its back bonds free of anions, the anions apart and the film unpolarised. Then r²SCAN relaxed it for up to about eight steps at one k-point, with the channel's inner planes held, and lined up the two sides by the potentials at their atoms. The insulator's edges are medians over 6 cells of the glass alone, which PET-MAD quenched and r²SCAN relaxed. They are from PBE0 with 1/ε∞ of exact exchange, in one snapshot of PET-MAD's zero-point and 300 K vibrations. The channel's edges are HSE06's at r²SCAN's lattice, with the valence edge raised as spin–orbit coupling raises r²SCAN's. The code is our DFT code, but for the channel's lattice and spin–orbit shift and the glass's ε∞, which are VASP's.", "check_against_measurements": {"summary": "This method failed its check, against internal photoemission from one group on 12 channels and photoemission from seven groups on silicon. Between channels, a change in the insulator's conduction edge over the channel's valence edge was 0.68 eV off (root mean square), where 0.5 was allowed and predicting no change gives 0.70. A change of insulator was 0.69 eV off for electrons, against 0.64, and 0.87 for holes, against 0.92. Without silica, both were about twice as far off as predicting no change. Against internal photoemission, the conduction edges of insulators other than silica lay 0.5 eV too low on silicon, on average, and 0.5 eV too high on germanium. Barriers for holes were 0.7 eV too high on average, and Al₂O₃'s and HfO₂'s on silicon 0.9 to 2.3 eV too high. Nine of the alloy channels weren't compared, SiGe among them. The channel's gap, which the barrier for electrons subtracts, is unchecked, as are the density, the permittivity and the bonds.", "properties": {}}, "caveats": ["The potential feels no long-range field, and it sets where the ions near the interface end up, and so the interface's dipole. Melting eight pairs again in r²SCAN moved their mean barriers by up to 0.7 eV, and the standard errors leave that out.", "A stack has a gap if r²SCAN gives it over 0.3 eV at its one k-point. The others are averaged in, and the mean is unsound if they are the majority.", "By our own rule, a cell is partly crystallised if its cations' strongest Bragg peak is over half a perfect crystal's. Glassy ones have 0.15 to 0.4 of it, and some lie between.", "The hybrid's gaps of these glasses can miss those of real films by about 2 eV either way. Silica's is 9.9 eV against a measured 8.9 (Afanas'ev and Stesmans, 2000)."], "against_photoemission": "This very pair wasn't compared. In the check's SiO₂ on Si, the insulator's conduction edge over the channel's valence edge is 0.11 eV below the median of 3 series of measurements (whose values span 0.2 eV), and the barrier for holes is 1.13 eV above the median of 5 series of measurements (whose values span 0.5 eV). Nitrogen moves the valence edge, and this design may miss by another amount.", "this_stack": {"electron_barrier_ev": null, "hole_barrier_ev": null, "r2scan_gap_at_one_k_point_ev": 0.179}, "mean_of_all_stacks": {"electron_barrier_ev": null, "hole_barrier_ev": null, "percent_with_a_gap": 30.0}, "partly_crystallised": false, "strongest_bragg_peak_of_the_cations": 0.205, "mean_atom_of_the_channel_faces": {"bonds_to_insulator_anions": 2.062, "bonds_to_insulator_cations": 0.125, "bonds_along_the_face": 0.0, "share_with_under_four_bonds": 0.0}, "largest_force_left_ev_angstrom": 0.145, "quench_ps": 13.8, "structure_from_learned_potential": {"lattice_angstrom": [[10.88, 0.0, 0.0], [0.0, 10.88, 0.0], [0.0, 0.0, 32.183]], "sites_fractional": [["Si", 0.0107, 0.0105, 0.4235], ["Si", 0.2701, 0.283, 0.4249], ["Si", 0.9774, 0.4738, 0.4158], ["Si", 0.2841, 0.7619, 0.4268], ["Si", 0.4829, 0.9808, 0.4272], ["Si", 0.7735, 0.2654, 0.4205], ["Si", 0.4988, 0.4709, 0.4176], ["Si", 0.7371, 0.7723, 0.4233], ["Si", 0.1268, 0.3707, 0.3765], ["Si", 0.3708, 0.1257, 0.3853], ["Si", 0.126, 0.8627, 0.3853], ["Si", 0.3859, 0.6249, 0.3809], ["Si", 0.6301, 0.3613, 0.3755], ["Si", 0.8771, 0.1193, 0.3788], ["Si", 0.6155, 0.8828, 0.3778], ["Si", 0.8623, 0.6286, 0.3826], ["Si", 0.9995, 0.2459, 0.3366], ["Si", 0.2465, 0.9975, 0.3415], ["Si", 0.9978, 0.7469, 0.3404], ["Si", 0.2523, 0.5041, 0.3383], ["Si", 0.4952, 0.2399, 0.3379], ["Si", 0.7481, 0.0009, 0.3374], ["Si", 0.5003, 0.7501, 0.3369], ["Si", 0.7482, 0.5012, 0.3376], ["Si", 0.125, 0.125, 0.2958], ["Si", 0.375, 0.375, 0.2958], ["Si", 0.125, 0.625, 0.2958], ["Si", 0.375, 0.875, 0.2958], ["Si", 0.625, 0.125, 0.2958], ["Si", 0.875, 0.375, 0.2958], ["Si", 0.625, 0.625, 0.2958], ["Si", 0.875, 0.875, 0.2958], ["Si", 0.0, 0.0, 0.2535], ["Si", 0.25, 0.25, 0.2535], ["Si", 0.0, 0.5, 0.2535], ["Si", 0.25, 0.75, 0.2535], ["Si", 0.5, 0.0, 0.2535], ["Si", 0.75, 0.25, 0.2535], ["Si", 0.5, 0.5, 0.2535], ["Si", 0.75, 0.75, 0.2535], ["Si", 0.125, 0.375, 0.2113], ["Si", 0.375, 0.125, 0.2113], ["Si", 0.125, 0.875, 0.2113], ["Si", 0.375, 0.625, 0.2113], ["Si", 0.625, 0.375, 0.2113], ["Si", 0.875, 0.125, 0.2113], ["Si", 0.625, 0.875, 0.2113], ["Si", 0.875, 0.625, 0.2113], ["Si", 0.0, 0.25, 0.169], ["Si", 0.25, 0.0, 0.169], ["Si", 0.0, 0.75, 0.169], ["Si", 0.25, 0.5, 0.169], ["Si", 0.5, 0.25, 0.169], ["Si", 0.75, 0.0, 0.169], ["Si", 0.5, 0.75, 0.169], ["Si", 0.75, 0.5, 0.169], ["Si", 0.125, 0.125, 0.1268], ["Si", 0.375, 0.375, 0.1268], ["Si", 0.125, 0.625, 0.1268], ["Si", 0.375, 0.875, 0.1268], ["Si", 0.625, 0.125, 0.1268], ["Si", 0.875, 0.375, 0.1268], ["Si", 0.625, 0.625, 0.1268], ["Si", 0.875, 0.875, 0.1268], ["Si", 0.9978, 0.0017, 0.0816], ["Si", 0.2441, 0.2523, 0.0842], ["Si", 0.9973, 0.5051, 0.0858], ["Si", 0.2531, 0.7494, 0.0783], ["Si", 0.4974, 0.9981, 0.0822], ["Si", 0.7496, 0.2538, 0.0862], ["Si", 0.4925, 0.5047, 0.0851], ["Si", 0.7513, 0.7549, 0.0832], ["Si", 0.1072, 0.372, 0.0438], ["Si", 0.3701, 0.1316, 0.0416], ["Si", 0.119, 0.8776, 0.0356], ["Si", 0.3806, 0.6077, 0.0326], ["Si", 0.629, 0.3885, 0.0474], ["Si", 0.871, 0.1391, 0.0411], ["Si", 0.625, 0.8713, 0.0376], ["Si", 0.888, 0.6374, 0.0431], ["Si", 0.9421, 0.3056, 0.9962], ["Si", 0.2452, 0.0194, 0.9936], ["Si", 0.0377, 0.7122, 0.9835], ["Si", 0.2185, 0.4798, 0.9944], ["Si", 0.5211, 0.2498, 0.0063], ["Si", 0.7199, 0.0412, 0.0015], ["Si", 0.55, 0.7052, 0.992], ["Si", 0.7565, 0.5104, 0.0042], ["N", 0.0323, 0.2612, 0.5151], ["Si", 0.3563, 0.1556, 0.6287], ["Si", 0.8563, 0.3629, 0.7471], ["O", 0.5734, 0.9015, 0.6802], ["Si", 0.1265, 0.6083, 0.4892], ["O", 0.8689, 0.6415, 0.5738], ["N", 0.2716, 0.2013, 0.8177], ["O", 0.6931, 0.017, 0.6122], ["Si", 0.3083, 0.7775, 0.7599], ["O", 0.1829, 0.4916, 0.5162], ["O", 0.7736, 0.6209, 0.8881], ["O", 0.1777, 0.0575, 0.5177], ["O", 0.3648, 0.6409, 0.7532], ["O", 0.4827, 0.9842, 0.9116], ["Si", 0.1099, 0.402, 0.7209], ["O", 0.1577, 0.5303, 0.7024], ["O", 0.0568, 0.7908, 0.8651], ["O", 0.4061, 0.128, 0.528], ["Si", 0.698, 0.3505, 0.6595], ["O", 0.8765, 0.3706, 0.4307], ["O", 0.1246, 0.1083, 0.4306], ["O", 0.4403, 0.4808, 0.9042], ["Si", 0.9598, 0.2665, 0.5619], ["O", 0.501, 0.1256, 0.8426], ["O", 0.4908, 0.6047, 0.685], ["O", 0.7192, 0.0893, 0.6882], ["O", 0.7767, 0.024, 0.9555], ["O", 0.2044, 0.9392, 0.6792], ["Si", 0.3879, 0.3622, 0.9297], ["O", 0.1502, 0.7144, 0.6547], ["Si", 0.1348, 0.8144, 0.6918], ["O", 0.1484, 0.4751, 0.6233], ["O", 0.0479, 0.259, 0.6029], ["O", 0.7119, 0.819, 0.9223], ["N", 0.5487, 0.3561, 0.6778], ["O", 0.0127, 0.2593, 0.9542], ["O", 0.487, 0.3275, 0.9645], ["Si", 0.5314, 0.4881, 0.561], ["Si", 0.822, 0.5361, 0.6787], ["Si", 0.8416, 0.9533, 0.4898], ["O", 0.4769, 0.1999, 0.6028], ["O", 0.8383, 0.103, 0.7566], ["Si", 0.1369, 0.3288, 0.6347], ["O", 0.2022, 0.3377, 0.7521], ["Si", 0.287, 0.2238, 0.7649], ["N", 0.789, 0.5887, 0.5058], ["N", 0.5879, 0.7357, 0.7493], ["Si", 0.6926, 0.9681, 0.6595], ["O", 0.6083, 0.1367, 0.9916], ["O", 0.2432, 0.6809, 0.4661], ["O", 0.3776, 0.2488, 0.8967], ["N", 0.6411, 0.1552, 0.5428], ["O", 0.9188, 0.9655, 0.8169], ["Si", 0.4, 0.2365, 0.8471], ["N", 0.0015, 0.2136, 0.8152], ["Si", 0.74, 0.7062, 0.7601], ["Si", 0.8919, 0.7054, 0.5272], ["O", 0.8346, 0.8468, 0.5248], ["N", 0.8412, 0.4073, 0.9796], ["O", 0.6407, 0.7255, 0.4588], ["O", 0.4881, 0.7586, 0.9495], ["O", 0.3824, 0.385, 0.4293], ["O", 0.0746, 0.3173, 0.6813], ["Si", 0.4062, 0.8683, 0.9306], ["Si", 0.7598, 0.5498, 0.8455], ["O", 0.7684, 0.6339, 0.8031], ["O", 0.4223, 0.2645, 0.7498], ["Si", 0.4997, 0.2187, 0.5525], ["Si", 0.875, 0.3152, 0.8185], ["O", 0.4456, 0.6342, 0.8419], ["O", 0.2779, 0.0728, 0.5953], ["O", 0.2019, 0.1194, 0.958], ["N", 0.2142, 0.2634, 0.4722], ["Si", 0.8565, 0.7997, 0.7049], ["O", 0.1262, 0.5906, 0.9802], ["O", 0.2713, 0.2703, 0.6416], ["O", 0.0648, 0.5301, 0.4502], ["O", 0.6506, 0.2465, 0.746], ["N", 0.2445, 0.3761, 0.9518], ["O", 0.252, 0.1015, 0.7386], ["O", 0.8061, 0.8408, 0.7513], ["O", 0.5135, 0.8766, 0.8403], ["Si", 0.0964, 0.1411, 0.484], ["Si", 0.0057, 0.8034, 0.9144], ["O", 0.7834, 0.197, 0.8272], ["Si", 0.4006, 0.7771, 0.8462], ["O", 0.6952, 0.0096, 0.875], ["N", 0.811, 0.6492, 0.7151], ["Si", 0.1513, 0.2479, 0.9383], ["O", 0.7269, 0.2548, 0.6224], ["O", 0.5608, 0.0321, 0.4668], ["O", 0.9933, 0.8422, 0.698], ["Si", 0.8071, 0.5152, 0.5546], ["N", 0.9277, 0.937, 0.9001], ["O", 0.3921, 0.0795, 0.6707], ["O", 0.7943, 0.8618, 0.6644], ["N", 0.466, 0.516, 0.6056], ["N", 0.6775, 0.619, 0.9721], ["Si", 0.5446, 0.8805, 0.7299], ["O", 0.4341, 0.3758, 0.8314], ["O", 0.535, 0.5972, 0.5245], ["O", 0.3375, 0.8058, 0.8907], ["N", 0.8104, 0.3801, 0.698], ["O", 0.6297, 0.4813, 0.8465], ["Si", 0.7685, 0.685, 0.9339], ["O", 0.3823, 0.8725, 0.4384], ["Si", 0.1336, 0.1741, 0.843], ["O", 0.8657, 0.4419, 0.8432], ["O", 0.8676, 0.1488, 0.5679], ["O", 0.5494, 0.4767, 0.7514], ["Si", 0.6767, 0.0953, 0.494], ["O", 0.9529, 0.5661, 0.657], ["Si", 0.8851, 0.1041, 0.8048], ["O", 0.328, 0.9209, 0.9683], ["O", 0.9884, 0.4304, 0.7486], ["Si", 0.7302, 0.1441, 0.5876], ["O", 0.1365, 0.2417, 0.8877], ["Si", 0.2697, 0.1283, 0.5484], ["O", 0.6078, 0.9991, 0.7538], ["O", 0.5943, 0.4994, 0.4547], ["Si", 0.5375, 0.338, 0.7303], ["N", 0.389, 0.891, 0.733], ["O", 0.678, 0.4543, 0.565], ["Si", 0.5481, 0.0016, 0.8667], ["Si", 0.1722, 0.3439, 0.5148], ["O", 0.9006, 0.4025, 0.5621], ["O", 0.1251, 0.0256, 0.8502], ["Si", 0.1025, 0.5739, 0.6574], ["O", 0.1142, 0.8069, 0.9486], ["Si", 0.0106, 0.932, 0.8553], ["N", 0.7025, 0.5068, 0.6462], ["N", 0.9206, 0.7058, 0.9449], ["Si", 0.5384, 0.5074, 0.6496], ["Si", 0.4852, 0.4966, 0.8563], ["Si", 0.699, 0.1068, 0.7377], ["O", 0.8256, 0.8777, 0.4436], ["O", 0.3034, 0.8031, 0.8091], ["Si", 0.4985, 0.61, 0.7348], ["N", 0.0308, 0.7053, 0.5087], ["O", 0.4844, 0.3594, 0.5378], ["O", 0.1754, 0.7749, 0.7385], ["N", 0.9712, 0.0301, 0.4749], ["Si", 0.6416, 0.6023, 0.4891], ["Si", 0.7771, 0.9502, 0.9126], ["O", 0.2436, 0.2775, 0.5537], ["O", 0.7155, 0.2103, 0.4628], ["Si", 0.3122, 0.0057, 0.7056]]}, "structure_after_r2scan": {"lattice_angstrom": [[10.88, 0.0, 0.0], [0.0, 10.88, 0.0], [0.0, 0.0, 32.183]], "sites_fractional": [["Si", 0.011, 0.0115, 0.4248], ["Si", 0.2732, 0.2818, 0.4271], ["Si", 0.9765, 0.4734, 0.4192], ["Si", 0.2831, 0.7605, 0.4288], ["Si", 0.4823, 0.9775, 0.4286], ["Si", 0.7743, 0.2648, 0.4222], ["Si", 0.5015, 0.4685, 0.4191], ["Si", 0.7372, 0.7699, 0.4247], ["Si", 0.1277, 0.3714, 0.3783], ["Si", 0.3715, 0.1233, 0.3852], ["Si", 0.1261, 0.863, 0.3861], ["Si", 0.386, 0.6236, 0.3824], ["Si", 0.6319, 0.3603, 0.376], ["Si", 0.8771, 0.1193, 0.3797], ["Si", 0.6158, 0.8812, 0.3784], ["Si", 0.8626, 0.6273, 0.3831], ["Si", 0.0006, 0.2469, 0.3379], ["Si", 0.246, 0.9964, 0.3418], ["Si", 0.9981, 0.7466, 0.3409], ["Si", 0.2524, 0.5034, 0.3393], ["Si", 0.4955, 0.2403, 0.3386], ["Si", 0.7481, 0.0012, 0.338], ["Si", 0.4992, 0.7489, 0.3378], ["Si", 0.7488, 0.5005, 0.3381], ["Si", 0.125, 0.125, 0.2958], ["Si", 0.375, 0.375, 0.2958], ["Si", 0.125, 0.625, 0.2958], ["Si", 0.375, 0.875, 0.2958], ["Si", 0.625, 0.125, 0.2958], ["Si", 0.875, 0.375, 0.2958], ["Si", 0.625, 0.625, 0.2958], ["Si", 0.875, 0.875, 0.2958], ["Si", 0.0, 0.0, 0.2535], ["Si", 0.25, 0.25, 0.2535], ["Si", 0.0, 0.5, 0.2535], ["Si", 0.25, 0.75, 0.2535], ["Si", 0.5, 0.0, 0.2535], ["Si", 0.75, 0.25, 0.2535], ["Si", 0.5, 0.5, 0.2535], ["Si", 0.75, 0.75, 0.2535], ["Si", 0.125, 0.375, 0.2113], ["Si", 0.375, 0.125, 0.2113], ["Si", 0.125, 0.875, 0.2113], ["Si", 0.375, 0.625, 0.2113], ["Si", 0.625, 0.375, 0.2113], ["Si", 0.875, 0.125, 0.2113], ["Si", 0.625, 0.875, 0.2113], ["Si", 0.875, 0.625, 0.2113], ["Si", 0.0, 0.25, 0.169], ["Si", 0.25, 0.0, 0.169], ["Si", 0.0, 0.75, 0.169], ["Si", 0.25, 0.5, 0.169], ["Si", 0.5, 0.25, 0.169], ["Si", 0.75, 0.0, 0.169], ["Si", 0.5, 0.75, 0.169], ["Si", 0.75, 0.5, 0.169], ["Si", 0.125, 0.125, 0.1268], ["Si", 0.375, 0.375, 0.1268], ["Si", 0.125, 0.625, 0.1268], ["Si", 0.375, 0.875, 0.1268], ["Si", 0.625, 0.125, 0.1268], ["Si", 0.875, 0.375, 0.1268], ["Si", 0.625, 0.625, 0.1268], ["Si", 0.875, 0.875, 0.1268], ["Si", 0.9948, 0.0044, 0.0833], ["Si", 0.246, 0.2491, 0.0849], ["Si", 0.0014, 0.5025, 0.086], ["Si", 0.2549, 0.7453, 0.0786], ["Si", 0.4989, 0.996, 0.0824], ["Si", 0.7508, 0.2525, 0.0865], ["Si", 0.4909, 0.5049, 0.0857], ["Si", 0.7521, 0.7561, 0.083], ["Si", 0.1111, 0.367, 0.0448], ["Si", 0.373, 0.131, 0.0422], ["Si", 0.1349, 0.8956, 0.0423], ["Si", 0.3793, 0.6055, 0.0322], ["Si", 0.6291, 0.3896, 0.0494], ["Si", 0.8719, 0.1354, 0.0412], ["Si", 0.624, 0.8677, 0.0372], ["Si", 0.8937, 0.6393, 0.0441], ["Si", 0.9484, 0.299, 0.9994], ["Si", 0.2515, 0.0202, 0.9935], ["Si", 0.0127, 0.6776, 0.9835], ["Si", 0.2205, 0.4733, 0.9952], ["Si", 0.5226, 0.2519, 0.0085], ["Si", 0.7184, 0.0377, 0.0033], ["Si", 0.5487, 0.7018, 0.9928], ["Si", 0.7548, 0.5076, 0.0066], ["N", 0.0348, 0.26, 0.5167], ["Si", 0.3602, 0.1471, 0.6291], ["Si", 0.8633, 0.3597, 0.7461], ["O", 0.5792, 0.8931, 0.6799], ["Si", 0.127, 0.6069, 0.4928], ["O", 0.8625, 0.6371, 0.5763], ["N", 0.2715, 0.1933, 0.8185], ["O", 0.6974, 0.0099, 0.6119], ["Si", 0.3118, 0.7686, 0.759], ["O", 0.187, 0.4886, 0.5183], ["O", 0.7533, 0.6189, 0.8855], ["O", 0.1772, 0.0538, 0.5187], ["O", 0.3705, 0.632, 0.7548], ["O", 0.4812, 0.9787, 0.9125], ["Si", 0.1153, 0.3952, 0.7208], ["O", 0.1647, 0.522, 0.7019], ["O", 0.069, 0.7936, 0.8741], ["O", 0.4068, 0.122, 0.529], ["Si", 0.7006, 0.3429, 0.6595], ["O", 0.8767, 0.3695, 0.4337], ["O", 0.1211, 0.1136, 0.432], ["O", 0.4483, 0.4739, 0.9047], ["Si", 0.9611, 0.2624, 0.5629], ["O", 0.5013, 0.1199, 0.8437], ["O", 0.4925, 0.5954, 0.6855], ["O", 0.7307, 0.0748, 0.6887], ["O", 0.7677, 0.0265, 0.9562], ["O", 0.2087, 0.9322, 0.6793], ["Si", 0.3936, 0.3567, 0.9301], ["O", 0.1563, 0.7054, 0.6537], ["Si", 0.14, 0.806, 0.6904], ["O", 0.1543, 0.4634, 0.6234], ["O", 0.0477, 0.2486, 0.6044], ["O", 0.7116, 0.8142, 0.9266], ["N", 0.5527, 0.3493, 0.6783], ["O", 0.0175, 0.2602, 0.9564], ["O", 0.4919, 0.3254, 0.9657], ["Si", 0.5326, 0.4817, 0.5611], ["Si", 0.8264, 0.5287, 0.6771], ["Si", 0.843, 0.9486, 0.4907], ["O", 0.4795, 0.1949, 0.6034], ["O", 0.8407, 0.0903, 0.759], ["Si", 0.1398, 0.3178, 0.6352], ["O", 0.2039, 0.329, 0.753], ["Si", 0.2906, 0.2156, 0.7651], ["N", 0.7924, 0.5845, 0.5074], ["N", 0.592, 0.727, 0.7493], ["Si", 0.6987, 0.9576, 0.6585], ["O", 0.6084, 0.1362, 0.9965], ["O", 0.241, 0.6814, 0.4684], ["O", 0.3804, 0.2415, 0.8981], ["N", 0.6419, 0.1492, 0.5432], ["O", 0.9218, 0.9603, 0.8221], ["Si", 0.3988, 0.2296, 0.8479], ["N", 0.0007, 0.2081, 0.8169], ["Si", 0.7442, 0.6987, 0.7581], ["Si", 0.8919, 0.7019, 0.53], ["O", 0.8339, 0.8427, 0.5261], ["N", 0.8438, 0.4012, 0.9864], ["O", 0.6428, 0.7218, 0.4603], ["O", 0.4857, 0.7539, 0.9505], ["O", 0.3859, 0.3824, 0.4312], ["O", 0.0769, 0.3092, 0.6821], ["Si", 0.404, 0.8622, 0.9303], ["Si", 0.755, 0.5428, 0.8432], ["O", 0.7724, 0.6275, 0.8018], ["O", 0.4271, 0.2577, 0.7519], ["Si", 0.5007, 0.2134, 0.5528], ["Si", 0.8738, 0.3092, 0.8177], ["O", 0.4435, 0.6284, 0.8432], ["O", 0.2807, 0.0647, 0.5961], ["O", 0.203, 0.118, 0.9587], ["N", 0.2194, 0.2609, 0.4744], ["Si", 0.8625, 0.7901, 0.7032], ["O", 0.1184, 0.5738, 0.9794], ["O", 0.2731, 0.2587, 0.6437], ["O", 0.0596, 0.5322, 0.4541], ["O", 0.6545, 0.2345, 0.7454], ["N", 0.2512, 0.3718, 0.9532], ["O", 0.2574, 0.0923, 0.7393], ["O", 0.8118, 0.8324, 0.7499], ["O", 0.5109, 0.8697, 0.8414], ["Si", 0.0965, 0.1395, 0.4854], ["Si", 0.9998, 0.799, 0.9203], ["O", 0.7825, 0.1918, 0.8279], ["Si", 0.3972, 0.7707, 0.846], ["O", 0.6932, 0.0009, 0.876], ["N", 0.8168, 0.6399, 0.7144], ["Si", 0.1543, 0.2483, 0.9387], ["O", 0.7294, 0.2454, 0.6232], ["O", 0.5603, 0.0279, 0.468], ["O", 0.9987, 0.8342, 0.6972], ["Si", 0.8078, 0.5093, 0.5558], ["N", 0.9234, 0.93, 0.9048], ["O", 0.3984, 0.0723, 0.6713], ["O", 0.7988, 0.8494, 0.6627], ["N", 0.4683, 0.5104, 0.6059], ["N", 0.676, 0.6131, 0.9737], ["Si", 0.5489, 0.8712, 0.7291], ["O", 0.4275, 0.37, 0.8327], ["O", 0.5388, 0.5931, 0.5255], ["O", 0.3348, 0.799, 0.891], ["N", 0.8147, 0.373, 0.6977], ["O", 0.6266, 0.4717, 0.8431], ["Si", 0.7603, 0.6742, 0.9323], ["O", 0.3809, 0.8715, 0.4408], ["Si", 0.1339, 0.173, 0.8442], ["O", 0.8625, 0.4358, 0.8433], ["O", 0.8694, 0.144, 0.568], ["O", 0.5545, 0.4672, 0.7521], ["Si", 0.6781, 0.0904, 0.4943], ["O", 0.9596, 0.5574, 0.657], ["Si", 0.8859, 0.0963, 0.8068], ["O", 0.3196, 0.9121, 0.9676], ["O", 0.9944, 0.4272, 0.749], ["Si", 0.7321, 0.1376, 0.5874], ["O", 0.1384, 0.2455, 0.8884], ["Si", 0.2708, 0.1221, 0.5494], ["O", 0.6115, 0.9892, 0.7539], ["O", 0.5976, 0.4942, 0.4563], ["Si", 0.5417, 0.3283, 0.7304], ["N", 0.3934, 0.8819, 0.733], ["O", 0.679, 0.4453, 0.565], ["Si", 0.5461, 0.9949, 0.867], ["Si", 0.1757, 0.3408, 0.5168], ["O", 0.903, 0.3989, 0.5657], ["O", 0.1243, 0.027, 0.8567], ["Si", 0.1092, 0.5648, 0.6565], ["O", 0.0838, 0.8036, 0.9634], ["Si", 0.0132, 0.9303, 0.861], ["N", 0.7049, 0.4991, 0.6462], ["N", 0.9146, 0.6802, 0.9411], ["Si", 0.541, 0.5007, 0.6495], ["Si", 0.4842, 0.4901, 0.8557], ["Si", 0.7045, 0.0951, 0.7375], ["O", 0.8283, 0.8724, 0.4448], ["O", 0.3013, 0.7952, 0.8087], ["Si", 0.5028, 0.6004, 0.7351], ["N", 0.0354, 0.7016, 0.5158], ["O", 0.4839, 0.3538, 0.5381], ["O", 0.1799, 0.7647, 0.7372], ["N", 0.9719, 0.0272, 0.4764], ["Si", 0.6454, 0.5979, 0.4901], ["Si", 0.7717, 0.9459, 0.9147], ["O", 0.245, 0.2717, 0.5559], ["O", 0.715, 0.2084, 0.464], ["Si", 0.3173, 0.9974, 0.7055]]}, "definitions": "The barrier for holes is the channel's valence edge less the insulator's, and that for electrons is the insulator's conduction edge less the channel's. By our own rule, the glass's valence edge passes over one filled level for every 20 anions, which in oxides usually puts it 0.2 to 0.7 eV under the highest, and with nitrogen can put it further. Its conduction edge passes over up to as many empty levels that are spread over fewer than ten atoms.", "notes_on_the_results": {"why_null": "Most of this design's stacks have no gap, so charge can cross their interfaces and pin the line-up. The mean barriers are left null, as are those of each stack with no gap."}, "run_times": ["r²SCAN and HSE06 on the channel's crystal in our DFT code (8 atoms): 26 s on 16 vCPUs (Intel Xeon).", "melt, quench and vibrations of the glass with PET-MAD, 6 runs (121 atoms): 1,526 to 1,768 s each on 4 vCPUs (Intel Xeon).", "r²SCAN relaxation of the glass in our DFT code, 6 runs (121 atoms): 119 to 493 s each on 16 vCPUs (AMD EPYC, Intel Xeon).", "levels of the glass in our DFT code, once with HSE06 and twice with dielectric-dependent PBE0, 6 runs (121 atoms): 172 to 542 s each on 16 vCPUs (AMD EPYC, Intel Xeon).", "melt and quench of the insulator on the channel with PET-MAD, 10 runs (235 atoms): 713 to 1,430 s each on 16 vCPUs (AMD EPYC, Intel Xeon).", "r²SCAN relaxation of the stack in our DFT code, 10 runs (235 atoms): 119 to 239 s each on 16 vCPUs (AMD EPYC, Intel Xeon)."]}